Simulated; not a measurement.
{"formula": "Cs2ZnSe2", "space_group": "Ibam", "property": "orbital make-up of the electronic states", "method": {"name": "r²SCAN+rVV10, with Löwdin's projections of the states", "program": "our DFT code", "known_error": "In our tests on 61 crystals, our DFT code and VASP agreed within 0.05 eV on a centre and 1 point on a share nine times in ten, but another choice of orbitals often changes a share by 10 to 60% of itself, and typically moves a centre by 0.1 eV, or by 0.3 for an early metal's d and 0.7 for a metal's p."}, "notes": ["Our DFT code projects the states on free atoms' orbitals, made orthogonal by Löwdin's method, and our own script averages over energy, so counts and shares are approximate.", "A shell's centre is the mean energy of the middle 80% of its filled states, over all its element's atoms, and its marks are the means around their 10% and 90% points. Its count includes its share of the bonds, so a formally empty shell has one too.", "In our tests against measurement (in arXiv:1505.05245 and arXiv:2007.11150), r²SCAN put the d states of Zn and Cd 1.6 to 3.2 eV too high.", "Energies are from the valence-band top, and states are counted down to −17 eV. A shell may have gaps between its marks, so its centre is a mean and needn't be a level. Weight in a distant band can pull a mark far out, and the centre too.", "The shares of the highest filled and the lowest empty state are means over any states that are degenerate with them. Those within 0.3 eV can differ, since a flatter band nearby can outweigh that state.", "The empty d shell of Cs isn't projected on, so the other atoms' shares take in part of that weight.", "These states are calculated without spin–orbit coupling, which would split Cs 5p and Se 4p.", "The remaining notes are on the crystal's structure and ground state.", "The gap in r²SCAN+rVV10 is typically 20 to 30% too narrow, by our tests."], "caution": "Some of these results are doubtful; see the notes after them.", "structure": {"cell": {"a": 7.386, "b": 14.281, "c": 6.619}, "sites": [["Cs", "8j", 0.1689, 0.3527, 0], ["Zn", "4a", 0, 0, 0.25], ["Se", "8j", 0.1747, 0.0953, 0]], "relaxed_in": "r²SCAN+rVV10", "starting_structure": "a calculated one, made by putting other elements into a structure from the Materials Project or the Crystallography Open Database and relaxing it with the learned potential PET-OMat"}, "values": {"filled_shells": {"Cs 5p": {"electrons_per_atom": 6.0, "centre_eV": -8.26, "lower_mark_eV": -8.6, "upper_mark_eV": -8.0}, "Zn 3d": {"electrons_per_atom": 10.0, "centre_eV": -5.88, "lower_mark_eV": -6.0, "upper_mark_eV": -5.7}, "Se 4p": {"electrons_per_atom": 5.3, "centre_eV": -1.16, "lower_mark_eV": -3.6, "upper_mark_eV": -0.2}}, "shares_within_0.3_eV_of_the_valence_band_top_percent": {"Se 4p": 92, "Zn 3d": 3, "the rest": 5}, "shares_within_0.3_eV_of_the_conduction_band_bottom_percent": {"Se 4p": 6, "the rest": 94}, "shares_of_the_highest_filled_state_percent": {"Se 4p": 93, "Zn 3d": 3, "the rest": 4}, "shares_of_the_lowest_empty_state_percent": {"Se 4p": 2, "the rest": 98}}, "ground_state": {"method": "r²SCAN+rVV10", "program": "our DFT code", "energy_above_hull_meV_per_atom": 0, "magnetic_order": "none"}, "notes_on_the_results": {"notes": ["The highest energy at which Cs 5p holds most of the states is −7.95 eV, and the next band begins 1.85 eV above that.", "The rest of the states lies in shells that aren't named, such as most elements' outer s, or in no orbital, as between the atoms. At the conduction-band bottom it is so large that the named shells are a poor description. Most metals' empty p shells aren't projected on, so their neighbours' counts and shares take in part of that weight."]}, "run_times": {"this_property": ["Our DFT code, r²SCAN+rVV10 single point with density of states (10 atoms, 4×4×4 k-mesh, 9×9×9 k-mesh for the density of states): 20 s on 16 vCPUs (AMD EPYC)."]}}